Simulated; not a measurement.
{"formula": "Mg3Ga4Al2", "space_group": "C2/m", "property": "Bader charges", "method": {"name": "r²SCAN, with Bader's analysis of the density", "program": "our DFT code", "known_error": "In our tests on over 100 crystals, our DFT code's and VASP's mean charges of an element differed by 0.01 e in the median, and by about 0.3 e at most, in perchlorates, where our DFT code's match a calculation with all the electrons."}, "notes": ["Sites are numbered by element in the order of the structure's list, and are given only where an element's atoms differ by 0.05 e or more.", "A Bader charge is not an oxidation state: in a salt it's usually smaller, and in an alloy it also counts how the atoms share the space.", "Our own script averages the atoms' charges, and gives any maximum of the density on a bond between two like atoms of a non-metal or metalloid to those atoms.", "Electrons between the atoms, as in an electride, count as an atom's unless the density has a maximum there."], "values": {"mean_charges_e": {"Mg": 1.52, "Ga": -1.7, "Al": 1.13}, "charges_of_unlike_sites_e": {"Mg1": 1.45, "Mg2": 1.56, "Ga1": -2.02, "Ga2": -1.39}, "mean_basin_volumes_Å3": {"Mg": 7.8, "Ga": 31.4, "Al": 12.7}}, "structure": {"cell": {"a": 11.372, "b": 4.126, "c": 7.774, "beta": 107.1}, "sites": [["Mg", "2a", 0, 0, 0], ["Mg", "4i", 0.3981, 0, 0.2939], ["Ga", "4i", 0.0712, 0, 0.402], ["Ga", "4i", 0.2805, 0, 0.9355], ["Al", "4i", 0.303, 0, 0.6264]], "relaxed_in": "r²SCAN", "starting_structure": "a calculated one from the Alexandria database"}, "ground_state": {"method": "r²SCAN", "program": "our DFT code", "energy_above_hull_meV_per_atom": 56, "magnetic_order": "none"}, "run_times": {"this_property": ["Our DFT code, r²SCAN single point with Bader charges (9 atoms, 576 k-points): 30 s on 16 vCPUs (Intel Xeon)."]}}